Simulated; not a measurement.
{"material": "amorphous SiO₂ on AlGaAs₂", "family": "amorphous insulators on silicon, germanium and other cubic channels", "design": {"channel": "AlGaAs2", "host": "Si", "guest": null, "share": 0.5, "nitrogen": 0}, "what": "one periodic stack of amorphous SiO₂ and AlGaAs₂(001), with two interfaces", "formula": "Al24Ga24As40O110Si49", "method": "A stack is periodic, with two abrupt interfaces on AlGaAs₂(001), and has no native oxide, interlayer, hydrogen or fixed charge. Both of the channel's faces end in Al and Ga. The insulator has just enough extra anions to take the electrons of the faces' cut bonds. The channel is an unstrained, ordered cell of eight atoms, and not a random alloy. The insulator was melted and quenched between the faces by the learned potential PET-MAD, with every mass set to 25 u, under restraints that keep the channel whole, its back bonds free of anions, the anions apart and the film unpolarised. Then r²SCAN relaxed it for up to about eight steps at one k-point, with the channel's inner planes held, and lined up the two sides by the potentials at their atoms. The insulator's edges are medians over 6 cells of the glass alone, which PET-MAD quenched and r²SCAN relaxed. They are from PBE0 with 1/ε∞ of exact exchange, in one snapshot of PET-MAD's zero-point and 300 K vibrations. The channel's edges are HSE06's at r²SCAN's lattice, with the valence edge raised as spin–orbit coupling raises r²SCAN's. The code is our DFT code, but for the channel's lattice and spin–orbit shift and the glass's ε∞, which are VASP's.", "check_against_measurements": {"summary": "This method failed its check, against internal photoemission from one group on 12 channels and photoemission from seven groups on silicon. Between channels, a change in the insulator's conduction edge over the channel's valence edge was 0.68 eV off (root mean square), where 0.5 was allowed and predicting no change gives 0.70. A change of insulator was 0.69 eV off for electrons, against 0.64, and 0.87 for holes, against 0.92. Without silica, both were about twice as far off as predicting no change. Against internal photoemission, the conduction edges of insulators other than silica lay 0.5 eV too low on silicon, on average, and 0.5 eV too high on germanium. Barriers for holes were 0.7 eV too high on average, and Al₂O₃'s and HfO₂'s on silicon 0.9 to 2.3 eV too high. Nine of the alloy channels weren't compared, SiGe among them. The channel's gap, which the barrier for electrons subtracts, is unchecked, as are the density, the permittivity and the bonds.", "properties": {}}, "caveats": ["The potential feels no long-range field, and it sets where the ions near the interface end up, and so the interface's dipole. Melting eight pairs again in r²SCAN moved their mean barriers by up to 0.7 eV, and the standard errors leave that out.", "A stack has a gap if r²SCAN gives it over 0.3 eV at its one k-point. The others are averaged in, and the mean is unsound if they are the majority.", "By our own rule, a cell is partly crystallised if its cations' strongest Bragg peak is over half a perfect crystal's. Glassy ones have 0.15 to 0.4 of it, and some lie between.", "The hybrid's gaps of these glasses can miss those of real films by about 2 eV either way. Silica's is 9.9 eV against a measured 8.9 (Afanas'ev and Stesmans, 2000)."], "this_stack": {"electron_barrier_ev": 2.767, "hole_barrier_ev": 5.327, "r2scan_gap_at_one_k_point_ev": 1.793}, "mean_of_all_stacks": {"electron_barrier_ev": 2.857, "hole_barrier_ev": 5.237, "percent_with_a_gap": 90.0}, "partly_crystallised": false, "strongest_bragg_peak_of_the_cations": 0.191, "mean_atom_of_the_channel_faces": {"bonds_to_insulator_anions": 1.75, "bonds_to_insulator_cations": 0.125, "bonds_along_the_face": 0.0, "share_with_under_four_bonds": 0.25}, "largest_force_left_ev_angstrom": 0.029, "quench_ps": 13.8, "structure_from_learned_potential": {"lattice_angstrom": [[11.347, 0.0, 0.0], [0.0, 11.347, 0.0], [0.0, 0.0, 32.719]], "sites_fractional": [["Al", 0.0048, 0.0203, 0.4213], ["Ga", 0.2373, 0.2311, 0.4164], ["Al", 0.9881, 0.4975, 0.4391], ["Ga", 0.2465, 0.7552, 0.4309], ["Al", 0.5594, 0.0388, 0.4525], ["Ga", 0.7428, 0.2323, 0.4186], ["Al", 0.4856, 0.4848, 0.4434], ["Ga", 0.7487, 0.7362, 0.4212], ["As", 0.1212, 0.3888, 0.3902], ["As", 0.3893, 0.1091, 0.389], ["As", 0.1287, 0.8774, 0.3865], ["As", 0.3792, 0.6224, 0.3953], ["As", 0.6202, 0.3865, 0.3915], ["As", 0.8821, 0.1318, 0.3777], ["As", 0.6209, 0.8844, 0.3929], ["As", 0.8932, 0.6212, 0.3862], ["Al", 0.0099, 0.2622, 0.3432], ["Ga", 0.2577, 0.0041, 0.3445], ["Al", 0.0052, 0.7524, 0.3442], ["Ga", 0.2539, 0.5054, 0.3472], ["Al", 0.4995, 0.2507, 0.3474], ["Ga", 0.7455, 0.9943, 0.3453], ["Al", 0.5027, 0.7532, 0.3488], ["Ga", 0.7516, 0.5008, 0.3466], ["As", 0.1246, 0.125, 0.3035], ["As", 0.3754, 0.375, 0.3035], ["As", 0.1246, 0.625, 0.3035], ["As", 0.3754, 0.875, 0.3035], ["As", 0.6246, 0.125, 0.3035], ["As", 0.8754, 0.375, 0.3035], ["As", 0.6246, 0.625, 0.3035], ["As", 0.8754, 0.875, 0.3035], ["Al", 0.0, 0.0, 0.2601], ["Ga", 0.25, 0.25, 0.2601], ["Al", 0.0, 0.5, 0.2601], ["Ga", 0.25, 0.75, 0.2601], ["Al", 0.5, 0.0, 0.2601], ["Ga", 0.75, 0.25, 0.2601], ["Al", 0.5, 0.5, 0.2601], ["Ga", 0.75, 0.75, 0.2601], ["As", 0.1246, 0.375, 0.2168], ["As", 0.3754, 0.125, 0.2168], ["As", 0.1246, 0.875, 0.2168], ["As", 0.3754, 0.625, 0.2168], ["As", 0.6246, 0.375, 0.2168], ["As", 0.8754, 0.125, 0.2168], ["As", 0.6246, 0.875, 0.2168], ["As", 0.8754, 0.625, 0.2168], ["Al", 0.0, 0.25, 0.1734], ["Ga", 0.25, 0.0, 0.1734], ["Al", 0.0, 0.75, 0.1734], ["Ga", 0.25, 0.5, 0.1734], ["Al", 0.5, 0.25, 0.1734], ["Ga", 0.75, 0.0, 0.1734], ["Al", 0.5, 0.75, 0.1734], ["Ga", 0.75, 0.5, 0.1734], ["As", 0.1246, 0.125, 0.1301], ["As", 0.3754, 0.375, 0.1301], ["As", 0.1246, 0.625, 0.1301], ["As", 0.3754, 0.875, 0.1301], ["As", 0.6246, 0.125, 0.1301], ["As", 0.8754, 0.375, 0.1301], ["As", 0.6246, 0.625, 0.1301], ["As", 0.8754, 0.875, 0.1301], ["Al", 0.0035, 0.0001, 0.0867], ["Ga", 0.2535, 0.2429, 0.0833], ["Al", 0.0004, 0.4978, 0.0866], ["Ga", 0.2488, 0.7517, 0.0854], ["Al", 0.4954, 0.0044, 0.0812], ["Ga", 0.7429, 0.2499, 0.0866], ["Al", 0.4958, 0.5018, 0.087], ["Ga", 0.7553, 0.7448, 0.0865], ["As", 0.1043, 0.3516, 0.0441], ["As", 0.3758, 0.1338, 0.0322], ["As", 0.1235, 0.8776, 0.0426], ["As", 0.3761, 0.6259, 0.0421], ["As", 0.6052, 0.366, 0.043], ["As", 0.8717, 0.1245, 0.0446], ["As", 0.6176, 0.8574, 0.0429], ["As", 0.893, 0.633, 0.0419], ["Al", 0.9658, 0.2445, 0.9913], ["Ga", 0.2609, 0.9736, 0.9935], ["Al", 0.9969, 0.7853, 0.9897], ["Ga", 0.2367, 0.4866, 0.0133], ["Al", 0.4694, 0.2913, 0.9819], ["Ga", 0.7833, 0.9528, 0.014], ["Al", 0.4771, 0.7684, 0.9913], ["Ga", 0.7445, 0.5027, 0.0167], ["Si", 0.9349, 0.1591, 0.5431], ["O", 0.191, 0.9178, 0.7732], ["Si", 0.2006, 0.5561, 0.7816], ["O", 0.2031, 0.6947, 0.7953], ["O", 0.6062, 0.2357, 0.859], ["Si", 0.8018, 0.5959, 0.8135], ["O", 0.2891, 0.6724, 0.5929], ["O", 0.4068, 0.2011, 0.7186], ["O", 0.8402, 0.77, 0.5869], ["Si", 0.6404, 0.6374, 0.6557], ["O", 0.5074, 0.7162, 0.9435], ["Si", 0.4632, 0.9792, 0.8012], ["Si", 0.4129, 0.6781, 0.9095], ["O", 0.0872, 0.7563, 0.949], ["Si", 0.4268, 0.446, 0.7683], ["O", 0.9102, 0.6859, 0.8019], ["O", 0.5011, 0.8332, 0.6877], ["O", 0.5587, 0.2103, 0.7776], ["O", 0.3058, 0.4622, 0.6741], ["O", 0.0281, 0.6612, 0.5563], ["Si", 0.0975, 0.9263, 0.7375], ["O", 0.5045, 0.5105, 0.8024], ["O", 0.1983, 0.5134, 0.5417], ["O", 0.7297, 0.5392, 0.6375], ["O", 0.4688, 0.1465, 0.4719], ["O", 0.8991, 0.4983, 0.6981], ["Si", 0.4429, 0.146, 0.571], ["O", 0.0469, 0.8771, 0.5189], ["O", 0.9905, 0.1617, 0.8017], ["Si", 0.6301, 0.1312, 0.6397], ["Si", 0.2548, 0.5343, 0.587], ["Si", 0.8641, 0.5041, 0.65], ["O", 0.2004, 0.262, 0.6435], ["O", 0.5164, 0.9368, 0.7573], ["O", 0.9579, 0.1987, 0.6692], ["O", 0.1092, 0.8443, 0.8753], ["Si", 0.5279, 0.9038, 0.5314], ["O", 0.7529, 0.5696, 0.7667], ["O", 0.5369, 0.2859, 0.9347], ["Si", 0.8899, 0.8201, 0.7874], ["Si", 0.5082, 0.2865, 0.6988], ["O", 0.2259, 0.3834, 0.8976], ["Si", 0.4248, 0.4687, 0.646], ["O", 0.2375, 0.7792, 0.4847], ["O", 0.1994, 0.9587, 0.9413], ["O", 0.2541, 0.2315, 0.4799], ["O", 0.5413, 0.5575, 0.4844], ["O", 0.0038, 0.1469, 0.9534], ["Si", 0.9521, 0.0877, 0.6999], ["O", 0.7619, 0.1658, 0.6248], ["Si", 0.1773, 0.8312, 0.9202], ["Si", 0.9666, 0.8537, 0.8737], ["Si", 0.9432, 0.5831, 0.8824], ["O", 0.0622, 0.5733, 0.4778], ["Si", 0.7458, 0.7828, 0.5506], ["O", 0.5097, 0.5773, 0.6571], ["O", 0.9244, 0.3324, 0.7532], ["O", 0.9121, 0.8953, 0.8287], ["O", 0.7628, 0.808, 0.7635], ["O", 0.4706, 0.6669, 0.8637], ["O", 0.8572, 0.1159, 0.7348], ["O", 0.9643, 0.1894, 0.5901], ["O", 0.4836, 0.3427, 0.6538], ["O", 0.9229, 0.9549, 0.4581], ["O", 0.2256, 0.0065, 0.4972], ["O", 0.2208, 0.4767, 0.8215], ["Si", 0.3985, 0.2528, 0.4902], ["Si", 0.5388, 0.8648, 0.6423], ["Si", 0.9653, 0.7103, 0.5978], ["O", 0.6792, 0.6326, 0.8357], ["Si", 0.4177, 0.2023, 0.7691], ["Si", 0.8605, 0.3881, 0.5078], ["O", 0.9751, 0.868, 0.7514], ["O", 0.8693, 0.3565, 0.9783], ["O", 0.9336, 0.9593, 0.9053], ["O", 0.0574, 0.3356, 0.8458], ["O", 0.8463, 0.2532, 0.5228], ["Si", 0.1586, 0.1267, 0.4882], ["O", 0.3919, 0.8878, 0.9908], ["O", 0.7353, 0.453, 0.5126], ["O", 0.8726, 0.8671, 0.9818], ["O", 0.5439, 0.1774, 0.6029], ["Si", 0.9954, 0.436, 0.7288], ["O", 0.7491, 0.349, 0.9079], ["O", 0.1547, 0.4777, 0.6181], ["Si", 0.9177, 0.9208, 0.5054], ["O", 0.9028, 0.1789, 0.8793], ["O", 0.6072, 0.9899, 0.6409], ["O", 0.3746, 0.5433, 0.9181], ["O", 0.9088, 0.5169, 0.9236], ["O", 0.1403, 0.0228, 0.6337], ["O", 0.0778, 0.0633, 0.7225], ["Si", 0.0154, 0.2008, 0.8489], ["Si", 0.3487, 0.796, 0.5796], ["O", 0.9476, 0.6028, 0.629], ["O", 0.4688, 0.0258, 0.5474], ["O", 0.0806, 0.5576, 0.874], ["O", 0.0914, 0.388, 0.6949], ["O", 0.7654, 0.1942, 0.8016], ["O", 0.3172, 0.529, 0.7536], ["Si", 0.4817, 0.8144, 0.7356], ["Si", 0.8854, 0.2352, 0.6289], ["O", 0.3633, 0.3248, 0.7843], ["Si", 0.1879, 0.8776, 0.5158], ["Si", 0.2784, 0.4563, 0.9363], ["O", 0.4156, 0.8659, 0.6161], ["O", 0.4432, 0.7915, 0.5422], ["O", 0.822, 0.8182, 0.5099], ["Si", 0.6987, 0.6889, 0.7459], ["O", 0.4083, 0.3685, 0.4626], ["Si", 0.8819, 0.2052, 0.7737], ["O", 0.0996, 0.1126, 0.8757], ["O", 0.1783, 0.5213, 0.9625], ["O", 0.0634, 0.1659, 0.5208], ["Si", 0.2798, 0.8117, 0.7859], ["Si", 0.6121, 0.3314, 0.896], ["O", 0.559, 0.706, 0.7529], ["Si", 0.6726, 0.5777, 0.5002], ["O", 0.3698, 0.0866, 0.7915], ["O", 0.8802, 0.3766, 0.6277], ["O", 0.6794, 0.6612, 0.5401], ["O", 0.0441, 0.8143, 0.6189], ["O", 0.4151, 0.2535, 0.5394], ["O", 0.3784, 0.8703, 0.8166], ["O", 0.2398, 0.8724, 0.5614], ["O", 0.8958, 0.3881, 0.4592], ["O", 0.708, 0.6786, 0.6966], ["O", 0.3418, 0.376, 0.9728], ["Si", 0.1463, 0.4367, 0.861], ["O", 0.5692, 0.4553, 0.876], ["O", 0.745, 0.6326, 0.4622], ["Si", 0.2144, 0.1358, 0.6261], ["O", 0.8819, 0.0301, 0.535], ["O", 0.2982, 0.7619, 0.9084], ["O", 0.5475, 0.9143, 0.4832], ["O", 0.3787, 0.469, 0.5983], ["O", 0.1069, 0.1245, 0.4412], ["O", 0.8695, 0.5131, 0.8455], ["O", 0.5781, 0.0319, 0.8252], ["O", 0.0761, 0.5214, 0.7577], ["O", 0.5116, 0.4032, 0.7289], ["O", 0.6124, 0.1952, 0.6838], ["Si", 0.0646, 0.5507, 0.527], ["Si", 0.1846, 0.4022, 0.6594], ["Si", 0.0603, 0.9112, 0.6539], ["O", 0.3465, 0.7811, 0.7431], ["O", 0.6505, 0.8869, 0.5565], ["Si", 0.5547, 0.5652, 0.8454], ["O", 0.9671, 0.4468, 0.5341], ["O", 0.7084, 0.5145, 0.963], ["O", 0.6213, 0.7546, 0.6272], ["O", 0.9375, 0.9733, 0.6687], ["Si", 0.6325, 0.1663, 0.8177], ["O", 0.6908, 0.1091, 0.4454], ["Si", 0.8076, 0.4328, 0.9419], ["O", 0.3156, 0.1214, 0.5944], ["O", 0.9116, 0.723, 0.8836], ["O", 0.1314, 0.8629, 0.6932], ["Si", 0.9872, 0.0922, 0.9087]]}, "structure_after_r2scan": {"lattice_angstrom": [[11.347, 0.0, 0.0], [0.0, 11.347, 0.0], [0.0, 0.0, 32.719]], "sites_fractional": [["Al", 0.008, 0.0237, 0.4242], ["Ga", 0.2388, 0.2329, 0.4166], ["Al", 0.9909, 0.5037, 0.4419], ["Ga", 0.2501, 0.7607, 0.4331], ["Al", 0.5695, 0.0371, 0.4582], ["Ga", 0.7417, 0.2326, 0.4216], ["Al", 0.4957, 0.4883, 0.4454], ["Ga", 0.7565, 0.7388, 0.4238], ["As", 0.1215, 0.3903, 0.3922], ["As", 0.3897, 0.1106, 0.3903], ["As", 0.1291, 0.8796, 0.3884], ["As", 0.3789, 0.6223, 0.3976], ["As", 0.622, 0.3858, 0.3924], ["As", 0.8816, 0.1325, 0.3806], ["As", 0.6241, 0.8855, 0.3964], ["As", 0.894, 0.6211, 0.3871], ["Al", 0.0091, 0.2621, 0.3441], ["Ga", 0.2579, 0.0058, 0.3448], ["Al", 0.0061, 0.7536, 0.3448], ["Ga", 0.254, 0.5059, 0.3476], ["Al", 0.499, 0.2508, 0.3475], ["Ga", 0.7464, 0.9947, 0.346], ["Al", 0.5033, 0.7541, 0.3501], ["Ga", 0.7523, 0.5007, 0.3466], ["As", 0.1246, 0.125, 0.3035], ["As", 0.3754, 0.375, 0.3035], ["As", 0.1246, 0.625, 0.3035], ["As", 0.3754, 0.875, 0.3035], ["As", 0.6246, 0.125, 0.3035], ["As", 0.8754, 0.375, 0.3035], ["As", 0.6246, 0.625, 0.3035], ["As", 0.8754, 0.875, 0.3035], ["Al", 0.0, 0.0, 0.2601], ["Ga", 0.25, 0.25, 0.2601], ["Al", 0.0, 0.5, 0.2601], ["Ga", 0.25, 0.75, 0.2601], ["Al", 0.5, 0.0, 0.2601], ["Ga", 0.75, 0.25, 0.2601], ["Al", 0.5, 0.5, 0.2601], ["Ga", 0.75, 0.75, 0.2601], ["As", 0.1246, 0.375, 0.2168], ["As", 0.3754, 0.125, 0.2168], ["As", 0.1246, 0.875, 0.2168], ["As", 0.3754, 0.625, 0.2168], ["As", 0.6246, 0.375, 0.2168], ["As", 0.8754, 0.125, 0.2168], ["As", 0.6246, 0.875, 0.2168], ["As", 0.8754, 0.625, 0.2168], ["Al", 0.0, 0.25, 0.1734], ["Ga", 0.25, 0.0, 0.1734], ["Al", 0.0, 0.75, 0.1734], ["Ga", 0.25, 0.5, 0.1734], ["Al", 0.5, 0.25, 0.1734], ["Ga", 0.75, 0.0, 0.1734], ["Al", 0.5, 0.75, 0.1734], ["Ga", 0.75, 0.5, 0.1734], ["As", 0.1246, 0.125, 0.1301], ["As", 0.3754, 0.375, 0.1301], ["As", 0.1246, 0.625, 0.1301], ["As", 0.3754, 0.875, 0.1301], ["As", 0.6246, 0.125, 0.1301], ["As", 0.8754, 0.375, 0.1301], ["As", 0.6246, 0.625, 0.1301], ["As", 0.8754, 0.875, 0.1301], ["Al", 0.0016, 0.0006, 0.0876], ["Ga", 0.2541, 0.2431, 0.0846], ["Al", 0.001, 0.4974, 0.0874], ["Ga", 0.2499, 0.7516, 0.086], ["Al", 0.4943, 0.0032, 0.0815], ["Ga", 0.7431, 0.2503, 0.0879], ["Al", 0.4966, 0.501, 0.0873], ["Ga", 0.7567, 0.7443, 0.0872], ["As", 0.103, 0.3495, 0.0459], ["As", 0.376, 0.1357, 0.0339], ["As", 0.1216, 0.8771, 0.045], ["As", 0.3763, 0.6249, 0.0432], ["As", 0.6059, 0.3639, 0.0442], ["As", 0.8699, 0.1259, 0.0464], ["As", 0.6184, 0.8574, 0.0447], ["As", 0.894, 0.6327, 0.0432], ["Al", 0.9637, 0.2484, 0.9949], ["Ga", 0.2587, 0.9759, 0.9978], ["Al", 0.9953, 0.7828, 0.9936], ["Ga", 0.2352, 0.4857, 0.0166], ["Al", 0.4692, 0.2921, 0.986], ["Ga", 0.7809, 0.9561, 0.0161], ["Al", 0.4767, 0.7712, 0.9951], ["Ga", 0.7481, 0.4989, 0.0194], ["Si", 0.9427, 0.1709, 0.5464], ["O", 0.1877, 0.9197, 0.7792], ["Si", 0.2003, 0.5597, 0.7849], ["O", 0.2049, 0.6966, 0.8005], ["O", 0.6061, 0.2365, 0.8631], ["Si", 0.7996, 0.5973, 0.8181], ["O", 0.2902, 0.6766, 0.598], ["O", 0.4086, 0.2016, 0.7217], ["O", 0.8416, 0.7718, 0.5932], ["Si", 0.6406, 0.6389, 0.6596], ["O", 0.5073, 0.7351, 0.9454], ["Si", 0.4635, 0.9816, 0.8051], ["Si", 0.4134, 0.6823, 0.9136], ["O", 0.0874, 0.7564, 0.9531], ["Si", 0.426, 0.4469, 0.7713], ["O", 0.9078, 0.6879, 0.8069], ["O", 0.5011, 0.8347, 0.6921], ["O", 0.5575, 0.214, 0.782], ["O", 0.307, 0.4645, 0.6779], ["O", 0.0322, 0.6679, 0.5609], ["Si", 0.0957, 0.9297, 0.7428], ["O", 0.5039, 0.5072, 0.8065], ["O", 0.1983, 0.5197, 0.5453], ["O", 0.7317, 0.5426, 0.6418], ["O", 0.4638, 0.1342, 0.4758], ["O", 0.8979, 0.5026, 0.7022], ["Si", 0.4475, 0.1455, 0.5748], ["O", 0.0539, 0.8837, 0.523], ["O", 0.9895, 0.1677, 0.8061], ["Si", 0.6344, 0.1329, 0.6434], ["Si", 0.2549, 0.5396, 0.5903], ["Si", 0.8662, 0.5078, 0.6536], ["O", 0.1999, 0.2654, 0.6482], ["O", 0.5173, 0.9373, 0.7618], ["O", 0.962, 0.2031, 0.6737], ["O", 0.1061, 0.8461, 0.8794], ["Si", 0.5346, 0.9031, 0.5369], ["O", 0.75, 0.5712, 0.7716], ["O", 0.5381, 0.2854, 0.9391], ["Si", 0.8868, 0.8218, 0.7921], ["Si", 0.5084, 0.2885, 0.7014], ["O", 0.2372, 0.3934, 0.8997], ["Si", 0.4243, 0.471, 0.649], ["O", 0.2476, 0.7962, 0.4867], ["O", 0.2034, 0.957, 0.9451], ["O", 0.2613, 0.2428, 0.482], ["O", 0.5554, 0.5771, 0.4821], ["O", 0.0008, 0.1498, 0.9571], ["Si", 0.9544, 0.0922, 0.7042], ["O", 0.7682, 0.1651, 0.6303], ["Si", 0.1757, 0.831, 0.9238], ["Si", 0.9635, 0.8548, 0.8783], ["Si", 0.9435, 0.5842, 0.8864], ["O", 0.064, 0.5809, 0.4812], ["Si", 0.7512, 0.7881, 0.5556], ["O", 0.511, 0.577, 0.6617], ["O", 0.926, 0.3385, 0.7577], ["O", 0.9064, 0.8964, 0.8338], ["O", 0.7597, 0.8085, 0.7685], ["O", 0.4654, 0.6628, 0.8674], ["O", 0.858, 0.1212, 0.7389], ["O", 0.9715, 0.1952, 0.5944], ["O", 0.4819, 0.3443, 0.6568], ["O", 0.9271, 0.9617, 0.4623], ["O", 0.229, 0.0232, 0.505], ["O", 0.2178, 0.4769, 0.8241], ["Si", 0.407, 0.2504, 0.4929], ["Si", 0.5392, 0.8672, 0.6466], ["Si", 0.9685, 0.7138, 0.6023], ["O", 0.677, 0.6317, 0.8409], ["Si", 0.4176, 0.2039, 0.772], ["Si", 0.8624, 0.3966, 0.5113], ["O", 0.9735, 0.8708, 0.757], ["O", 0.8647, 0.361, 0.9833], ["O", 0.9317, 0.9599, 0.9104], ["O", 0.0566, 0.3381, 0.8534], ["O", 0.8486, 0.264, 0.5291], ["Si", 0.1637, 0.1406, 0.4911], ["O", 0.3859, 0.8846, 0.0028], ["O", 0.7364, 0.4605, 0.5155], ["O", 0.8731, 0.8673, 0.9865], ["O", 0.5497, 0.1781, 0.6065], ["Si", 0.9958, 0.4412, 0.7322], ["O", 0.7485, 0.3495, 0.912], ["O", 0.1561, 0.4823, 0.6218], ["Si", 0.9252, 0.9297, 0.5095], ["O", 0.8998, 0.1793, 0.8833], ["O", 0.608, 0.9925, 0.6471], ["O", 0.3843, 0.5502, 0.9289], ["O", 0.911, 0.516, 0.9275], ["O", 0.1453, 0.0263, 0.64], ["O", 0.0768, 0.0673, 0.7289], ["Si", 0.0135, 0.2035, 0.8534], ["Si", 0.3516, 0.7988, 0.5835], ["O", 0.9516, 0.6061, 0.6338], ["O", 0.4712, 0.0218, 0.5536], ["O", 0.0813, 0.5608, 0.8781], ["O", 0.093, 0.3948, 0.6989], ["O", 0.7652, 0.2002, 0.8054], ["O", 0.3179, 0.5327, 0.7576], ["Si", 0.4806, 0.8159, 0.7396], ["Si", 0.8904, 0.2377, 0.6328], ["O", 0.361, 0.3259, 0.787], ["Si", 0.1947, 0.8892, 0.5189], ["Si", 0.2826, 0.4598, 0.9407], ["O", 0.4156, 0.8676, 0.6212], ["O", 0.4504, 0.7902, 0.5478], ["O", 0.8293, 0.8294, 0.5168], ["Si", 0.6957, 0.6898, 0.7503], ["O", 0.4362, 0.3697, 0.47], ["Si", 0.8819, 0.211, 0.7773], ["O", 0.097, 0.1142, 0.8802], ["O", 0.1768, 0.5194, 0.9657], ["O", 0.0695, 0.1861, 0.5237], ["Si", 0.2791, 0.8151, 0.7907], ["Si", 0.6114, 0.3315, 0.9001], ["O", 0.5561, 0.7072, 0.758], ["Si", 0.6833, 0.5888, 0.5019], ["O", 0.3705, 0.0888, 0.7951], ["O", 0.8814, 0.3788, 0.6327], ["O", 0.6853, 0.6675, 0.5434], ["O", 0.0468, 0.8165, 0.6244], ["O", 0.4205, 0.2501, 0.5426], ["O", 0.3784, 0.8737, 0.8214], ["O", 0.245, 0.8762, 0.5648], ["O", 0.902, 0.3941, 0.4636], ["O", 0.7052, 0.6791, 0.7014], ["O", 0.3406, 0.3749, 0.9771], ["Si", 0.1481, 0.4407, 0.8649], ["O", 0.5664, 0.4555, 0.8808], ["O", 0.7703, 0.6455, 0.4682], ["Si", 0.2163, 0.1401, 0.6298], ["O", 0.8938, 0.0403, 0.5393], ["O", 0.2945, 0.7593, 0.9116], ["O", 0.5616, 0.9135, 0.4894], ["O", 0.3782, 0.4728, 0.6016], ["O", 0.1112, 0.1279, 0.4448], ["O", 0.8686, 0.5145, 0.8499], ["O", 0.5782, 0.0345, 0.8293], ["O", 0.0751, 0.5277, 0.7614], ["O", 0.5118, 0.4036, 0.7325], ["O", 0.615, 0.1998, 0.6873], ["Si", 0.0653, 0.5586, 0.5301], ["Si", 0.1852, 0.4062, 0.6627], ["Si", 0.0632, 0.9148, 0.6587], ["O", 0.345, 0.786, 0.7478], ["O", 0.6544, 0.8897, 0.564], ["Si", 0.5522, 0.5633, 0.8493], ["O", 0.9659, 0.4579, 0.5388], ["O", 0.7079, 0.5187, 0.966], ["O", 0.622, 0.7572, 0.6323], ["O", 0.9404, 0.977, 0.6738], ["Si", 0.6326, 0.1691, 0.8214], ["O", 0.6944, 0.1208, 0.455], ["Si", 0.8061, 0.4357, 0.9453], ["O", 0.3226, 0.1267, 0.6005], ["O", 0.9101, 0.7238, 0.8889], ["O", 0.131, 0.8666, 0.6989], ["Si", 0.9842, 0.0932, 0.9126]]}, "definitions": "The barrier for holes is the channel's valence edge less the insulator's, and that for electrons is the insulator's conduction edge less the channel's. By our own rule, the glass's valence edge passes over one filled level for every 20 anions, which in oxides usually puts it 0.2 to 0.7 eV under the highest, and with nitrogen can put it further. Its conduction edge passes over up to as many empty levels that are spread over fewer than ten atoms.", "run_times": ["r²SCAN and HSE06 on the channel's crystal in our DFT code (8 atoms): 41 s on 16 vCPUs (AMD EPYC).", "melt, quench and vibrations of the glass with PET-MAD, 6 runs (117 atoms): 2,438 to 2,602 s each on 4 vCPUs (AMD EPYC).", "r²SCAN relaxation of the glass in our DFT code, 6 runs (117 atoms): 114 to 294 s each on 16 vCPUs (AMD EPYC, Intel Xeon).", "levels of the glass in our DFT code, once with HSE06 and twice with dielectric-dependent PBE0, 6 runs (117 atoms): 205 to 374 s each on 16 vCPUs (AMD EPYC, Intel Xeon).", "melt and quench of the insulator on the channel with PET-MAD, 10 runs (247 atoms): 1,276 to 3,671 s each on 16 vCPUs (AMD EPYC).", "r²SCAN relaxation of the stack in our DFT code, 10 runs (247 atoms): 168 to 599 s each on 16 vCPUs (AMD EPYC, Intel Xeon)."]}